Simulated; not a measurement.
{"reaction": "Rh(acac)3 + HF → RhF(acac)2 + Hacac", "what": "Exchange of acac in tris(acetylacetonato)rhodium with HF, in the gas", "ligands": {"acac": "acetylacetonato"}, "about": "Each species is calculated as one uncharged molecule in vacuum, in its lowest form found, whatever its form in a real solid, liquid or vapour. Molecules are chosen to fill series, and some have never been made.", "series": ["Exchange of acac in M(acac)3 with HF, in the gas", "Exchange of acac in Rh(acac)3 with a co-reactant, in the gas"], "method": {"program": "The DFT code, in Gaussian basis sets, with all electrons and scalar relativity (X2C).", "structures": "Shapes, conformers and spins were searched with the learned potential OrbMol-v2. The lowest few of each spin were then relaxed in PBE0-D3(BJ), which also gave the harmonic vibrations. That used x2c-TZVPPall on C and H, and the energies' basis on other atoms.", "energies": "Single points on those structures, each with a search for lower electronic states, in x2c-TZVPPall (quadruple zeta from K on) with added diffuse functions, and with no counterpoise correction. Open shells are unrestricted, and so is a singlet where that lowers it. Each species has the spin that is lowest in ωB97M-V, which is the main method. ωB97M(2) is a double hybrid. Its second-order term can fail badly for a partly filled d shell, above all in the first row.", "thermal_terms": "An ideal gas at 1 bar, of rigid rotors with PBE0-D3(BJ)'s unscaled harmonic vibrations. The entropy of modes under about 100 cm⁻¹ is damped by Grimme's formula. Only one conformer counts, so entropies and free energies of floppy molecules are rough. All the methods share these terms, and the spin–orbit shift.", "charges_and_bond_orders": "Intrinsic charges and spin populations come from the DFT code's own form of intrinsic atomic orbitals, and bond orders are Wiberg–Mayer indices in similar orbitals.", "spin_orbit_coupling": "Its shift is that of self-consistent two-component PBE0, in a triple-zeta basis with spin–orbit core potentials on heavy atoms. A light degenerate radical has its first-order lowering instead, and a free F, Cl or Br atom has its hydride's shift plus that lowering (an atom's from the DFT code's built-in PBE atom)."}, "check_against_measurements": "This reaction counts as unchecked, as the check had too few cases like it. On 30 measured exchange enthalpies (nearly all the mean, per ligand, of replacing all of a centre's halides, methyls or hydrides with HF or water), ωB97M-V is off by a mean of 5 kJ/mol (11%), and passes the marks that were set beforehand.", "check_of_the_search": "Of 139 random reactions that were searched again, with 2.5 times the effort and other random starts, 0 of 263 species and 2 of 32 saddles came out over 4 kJ/mol lower. The largest fall in a barrier was 41 kJ/mol (13%). The reaction enthalpies moved by a mean of 0.1 kJ/mol (0.04%). That leaves out 1 whose repeat hadn't ended.", "products_less_reactants": {"enthalpy_at_298_K_kJ_per_mol": {"ωB97M-V": 155.1, "PBE0-D3(BJ)": 150.2, "r²SCAN-D4": 153.7, "ωB97M(2)": 171.1}, "agreement": "The 4 values agree on its sign. They span 21 kJ/mol, or 13% of ωB97M-V's.", "its_parts_kJ_per_mol": {"ωB97M-V electronic energy": 155.6, "spin–orbit shift": -0.7, "PBE0-D3(BJ) zero-point energy": 4.0, "heating to 298 K": -3.9}, "PBE0-D3(BJ)_entropy_at_298_K_J_per_mol_K": 87, "ωB97M-V_Gibbs_energy_at_1_bar_kJ_per_mol": {"298 K": 129, "500 K": 110, "700 K": 91}, "D3(BJ)_dispersion's_part_of_PBE0's_value_kJ_per_mol": 18.0}, "barrier": {"path": "One step, in the reactant's spin, in which one molecule of the co-reactant binds to the centre, and passes a hydrogen to the leaving ligand's donor atom. No other mechanism was searched, and one may be faster. Any complex of the two reactants isn't calculated here. Where a Lewis acid meets a base such as NH3 or H2O, the barrier from their complex can be higher by 100 kJ/mol or more.", "search": "It's the lowest found in 32 tries with the learned potential OrbMol-v2, refined in PBE0-D3(BJ). It was followed downhill to both sides in PBE0-D3(BJ) too.", "check_against_measurements": "This kind of step is unchecked, as the check had no such case. A check on 9 measured activation energies (of β-hydride elimination from alkyls of B, Al and Ga, and of the decay of SiH4, Si2H6 and GeH4) missed its marks, as only 5 gave a saddle in PBE0. With ωB97M-V added for such saddles, 9 of the same cases give one, and ωB97M-V is off by a mean of 10 kJ/mol (6.3%), and most on Si2H6, whose saddle lies under its products. Its changes between like molecules are 83% off, and too few are clear for a verdict.", "notes": ["In enthalpy the saddle lies below the separate products, so parting those takes more than this barrier."], "from_the_separate_reactants_to_the_saddle_without_tunnelling": {"enthalpy_at_298_K_kJ_per_mol": {"ωB97M-V": 93.0, "PBE0-D3(BJ)": 96.7, "r²SCAN-D4": 88.0, "ωB97M(2)": 105.1}, "agreement": "The 4 values agree on its sign. They span 17 kJ/mol, or 18% of ωB97M-V's.", "its_parts_kJ_per_mol": {"ωB97M-V electronic energy": 94.3, "spin–orbit shift": -0.6, "PBE0-D3(BJ) zero-point energy": 3.6, "heating to 298 K": -4.3}, "PBE0-D3(BJ)_entropy_at_298_K_J_per_mol_K": -127, "ωB97M-V_Gibbs_energy_at_1_bar_kJ_per_mol": {"298 K": 131, "500 K": 158, "700 K": 185}, "D3(BJ)_dispersion's_part_of_PBE0's_value_kJ_per_mol": -10.1}, "saddle_in_PBE0-D3(BJ)": {"imaginary_wavenumber_cm⁻¹": 162, "breaking": [{"bond": "F–H", "length_Å": 0.983, "order": 0.54}, {"bond": "Rh–O", "length_Å": 2.781, "order": 0.06}], "forming": [{"bond": "O–H", "length_Å": 1.398, "order": 0.24}, {"bond": "Rh–F", "length_Å": 2.516, "order": 0.1}], "moving_hydrogen's_intrinsic_charge_e": 0.45, "centre's_intrinsic_charge_e": 1.26, "atoms_Å": "Rh 0.000 0.000 0.000; C 2.224 -0.701 3.526; C 1.781 -0.797 2.098; O 0.808 -0.045 1.807; C 2.442 -1.676 1.235; C 2.130 -1.910 -0.103; C 2.924 -2.917 -0.877; O 1.206 -1.360 -0.773; H 1.405 -1.026 4.170; H 2.433 0.342 3.769; H 3.103 -1.309 3.727; H 3.263 -2.240 1.650; H 2.268 -3.746 -1.148; H 3.280 -2.466 -1.804; H 3.768 -3.300 -0.307; C -4.688 -0.779 -0.250; C -3.451 -0.052 0.194; O -2.569 -0.700 0.802; C -3.334 1.325 -0.039; C -2.201 2.066 0.294; C -2.292 3.567 0.292; O -1.056 1.629 0.616; H -5.447 -0.110 -0.651; H -4.404 -1.499 -1.022; H -5.099 -1.347 0.586; H -4.197 1.862 -0.406; H -1.971 3.940 1.266; H -1.600 3.967 -0.452; H -3.299 3.922 0.083; C -1.607 0.741 -3.841; C -0.706 0.824 -2.649; O -0.965 0.001 -1.733; C 0.318 1.781 -2.622; C 1.240 1.963 -1.598; C 2.311 3.000 -1.739; O 1.302 1.336 -0.492; H -1.299 1.410 -4.641; H -2.621 0.995 -3.525; H -1.628 -0.287 -4.207; H 0.421 2.416 -3.488; H 2.266 3.501 -2.703; H 2.202 3.735 -0.939; H 3.288 2.530 -1.617; F -0.873 -2.279 0.613; H -1.736 -1.819 0.712"}}, "rates": {"method": "Transition-state theory for this one path, with no tunnelling or recrossing, for a free precursor molecule in 100 Pa of the co-reactant. It's capped where the step or its reverse would outrun the collisions of hard spheres 5 Å across. Where the two bind by over about 90 kJ/mol, most of the precursor can be held as their complex, and reacts more slowly than this. It's the forward rate alone, in the high-pressure limit, so a small molecule at a reactor's pressure can be far slower, and a surface far faster. The rates aren't checked against measurements, and an error of 10 kJ/mol changes one 8-fold at 300 °C. The methods share their entropies, whose error can be tenfold too, and isn't in the spread.", "200 °C": {"log10_of_the_rate_per_s": {"ωB97M-V": -7.0, "PBE0-D3(BJ)": -7.4, "r²SCAN-D4": -6.5, "ωB97M(2)": -8.3}, "spread_across_methods_in_powers_of_ten": 1.9, "in_ωB97M-V": {"set_by": "the saddle", "ΔH_kJ_per_mol": 92, "log10_of_the_prefactor_of_exp(−ΔH/RT)_per_s": 3.2}}, "300 °C": {"log10_of_the_rate_per_s": {"ωB97M-V": -5.2, "PBE0-D3(BJ)": -5.5, "r²SCAN-D4": -4.7, "ωB97M(2)": -6.3}, "spread_across_methods_in_powers_of_ten": 1.6, "in_ωB97M-V": {"set_by": "the saddle", "ΔH_kJ_per_mol": 92, "log10_of_the_prefactor_of_exp(−ΔH/RT)_per_s": 3.2}}, "400 °C": {"log10_of_the_rate_per_s": {"ωB97M-V": -3.9, "PBE0-D3(BJ)": -4.2, "r²SCAN-D4": -3.5, "ωB97M(2)": -4.8}, "spread_across_methods_in_powers_of_ten": 1.3, "in_ωB97M-V": {"set_by": "the saddle", "ΔH_kJ_per_mol": 92, "log10_of_the_prefactor_of_exp(−ΔH/RT)_per_s": 3.2}}}, "species": [{"species": "Rh(acac)3", "name": "tris(acetylacetonato)rhodium", "formula": "C15H21O6Rh", "spin": "singlet", "spins_tried": ["singlet", "triplet", "quintet"], "starts_relaxed": {"by the learned potential": 46, "by DFT, until clearly higher": 6}, "in_PBE0-D3(BJ)": {"bonds_to_the_centre": [{"ligand": "acac", "count": 3, "binds": "by 2 of its 2 possible donor atoms", "distances_Å": {"Rh–O": [1.991, 1.992]}, "sum_of_those_bonds'_orders": 0.84, "ligand's_intrinsic_charge_e": -0.41}], "angles_degrees": {"O–Rh–O": [88, 89, 95, 176]}, "centre's_charge_e": {"intrinsic": 1.23, "Bader": 1.53}, "dipole_moment_D": 0.01, "highest_filled_level_eV": -6.1, "orbital_gap_eV": 5.16, "zero_point_energy_kJ_per_mol": 897.9, "entropy_at_298_K_J_per_mol_K": 684, "strongest_harmonic_infrared_bands_[cm⁻¹,km/mol]": [[1454, 325], [1474, 160], [1510, 230], [1573, 899], [1645, 1541]], "atoms_Å": "Rh 0.000 0.000 0.000; C 1.445 -0.501 3.955; C 1.248 -0.728 2.485; O 0.432 0.071 1.943; C 1.953 -1.757 1.857; C 1.897 -2.100 0.504; C 2.725 -3.248 0.008; O 1.201 -1.539 -0.390; H 0.478 -0.538 4.457; H 1.851 0.501 4.108; H 2.116 -1.233 4.400; H 2.609 -2.347 2.480; H 2.062 -4.016 -0.396; H 3.359 -2.906 -0.811; H 3.343 -3.681 0.791; C -3.554 -2.109 0.947; C -2.617 -0.965 0.696; O -1.441 -1.316 0.396; C -3.097 0.343 0.805; C -2.369 1.517 0.596; C -3.054 2.839 0.770; O -1.151 1.603 0.271; H -4.545 -1.774 1.246; H -3.633 -2.709 0.039; H -3.136 -2.751 1.724; H -4.136 0.458 1.077; H -2.564 3.390 1.576; H -2.937 3.428 -0.141; H -4.112 2.730 1.000; C 2.994 2.612 -1.480; C 1.814 1.686 -1.459; O 1.529 1.237 -0.313; C 1.148 1.409 -2.656; C 0.033 0.583 -2.815; C -0.545 0.395 -4.186; O -0.570 -0.056 -1.907; H 3.238 2.949 -2.485; H 3.857 2.104 -1.045; H 2.778 3.477 -0.850; H 1.534 1.882 -3.547; H -0.031 0.991 -4.936; H -0.482 -0.660 -4.456; H -1.603 0.662 -4.169"}}, {"species": "HF", "name": "hydrogen fluoride", "formula": "HF", "smiles": "F", "spin": "singlet"}, {"species": "RhF(acac)2", "name": "bis(acetylacetonato)fluororhodium", "formula": "C10H14FO4Rh", "spin": "singlet", "spins_tried": ["singlet", "triplet", "quintet"], "starts_relaxed": {"by the learned potential": 46, "by DFT, until clearly higher": 5}, "in_PBE0-D3(BJ)": {"bonds_to_the_centre": [{"ligand": "F", "count": 1, "distances_Å": {"Rh–F": 1.912}, "bond_order": 0.5, "relaxed_force_constant_N_per_m": 322, "ligand's_intrinsic_charge_e": -0.63}, {"ligand": "acac", "count": 1, "binds": "by 2 of its 2 possible donor atoms", "distances_Å": {"Rh–O": [1.912, 1.974]}, "sum_of_those_bonds'_orders": 1.09, "ligand's_intrinsic_charge_e": -0.23}, {"ligand": "acac", "count": 1, "binds": "by 2 of its 2 possible donor atoms", "distances_Å": {"Rh–O": [1.984, 2.004]}, "sum_of_those_bonds'_orders": 0.82, "ligand's_intrinsic_charge_e": -0.42}], "angles_degrees": {"F–Rh–O": [88, 89, 94, 175], "O–Rh–O": [89, 90, 94, 97, 174]}, "centre's_charge_e": {"intrinsic": 1.29, "Bader": 1.52}, "dipole_moment_D": 5.37, "highest_filled_level_eV": -6.39, "orbital_gap_eV": 3.93, "zero_point_energy_kJ_per_mol": 603.9, "entropy_at_298_K_J_per_mol_K": 577, "strongest_harmonic_infrared_bands_[cm⁻¹,km/mol]": [[1450, 267], [1505, 109], [1565, 342], [1573, 332], [1638, 741]], "atoms_Å": "Rh 0.000 0.000 0.000; F -1.489 0.084 -1.197; C -2.759 -1.252 2.942; C -1.874 -0.371 2.118; O -1.157 -0.967 1.274; C -1.899 1.018 2.323; C -1.143 1.957 1.643; C -1.274 3.411 1.979; O -0.295 1.751 0.709; H -3.260 -0.705 3.736; H -2.167 -2.063 3.367; H -3.508 -1.704 2.288; H -2.569 1.391 3.083; H -1.640 3.946 1.102; H -0.292 3.818 2.225; H -1.955 3.570 2.811; C 2.976 1.831 -2.396; C 2.342 1.141 -1.227; O 1.139 0.798 -1.416; C 3.096 0.928 -0.068; C 2.679 0.241 1.072; C 3.650 0.022 2.192; O 1.529 -0.254 1.271; H 2.449 2.770 -2.579; H 4.032 2.034 -2.235; H 2.851 1.215 -3.288; H 4.113 1.292 -0.075; H 3.763 -1.050 2.364; H 3.244 0.453 3.109; H 4.624 0.459 1.986"}}, {"species": "Hacac", "name": "acetylacetone (enol)", "formula": "C5H8O2", "smiles": "CC(=O)/C=C(/C)O", "spin": "singlet"}], "run_times": ["search over shapes, conformers and spins, with the learned potential OrbMol-v2, 4 runs (2 to 43 atoms): 10 to 531 s each on 4 vCPUs (AMD EPYC).", "PBE0-D3(BJ) relaxations and vibrations, in the DFT code (43 atoms): 976 s on 32 vCPUs (AMD EPYC).", "single points in four functionals, with PBE0's charges and bond orders, in the DFT code, 2 runs (43 to 45 atoms): 445 to 501 s each on 32 vCPUs (AMD EPYC).", "PBE0-D3(BJ) relaxations and vibrations, in the DFT code, 2 runs (2 to 15 atoms): 4 to 47 s each on 4 vCPUs (AMD EPYC).", "single points in four functionals, with PBE0's charges and bond orders, in the DFT code, 2 runs (2 to 15 atoms): 9 to 66 s each on 4 vCPUs (AMD EPYC).", "PBE0-D3(BJ) relaxations and vibrations, in the DFT code (30 atoms): 1,021 s on 16 vCPUs (AMD EPYC).", "single points in four functionals, with PBE0's charges and bond orders, in the DFT code (30 atoms): 601 s on 16 vCPUs (AMD EPYC).", "PBE0 single points without and with spin–orbit coupling, in the DFT code, 3 runs (30 to 45 atoms): 32 to 59 s each on 16 vCPUs (AMD EPYC).", "PBE0 single points without and with spin–orbit coupling, in the DFT code, 2 runs (2 to 15 atoms): 3 to 7 s each on 4 vCPUs (AMD EPYC).", "search for the saddle point, with the learned potential OrbMol-v2 (45 atoms): 2,877 s on 4 vCPUs (AMD EPYC).", "PBE0-D3(BJ) saddle search and vibrations, in the DFT code (45 atoms): 1,218 s on 32 vCPUs (AMD EPYC)."]}